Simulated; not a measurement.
{"formula": "YCr2MoO6", "space_group": "R3", "property": "band gap and magnetic moments under pressure", "method": {"name": "r²SCAN+U (U = 1 eV on Cr and 2.7 eV on Mo), from cells of slightly less and more volume with the shape and atoms relaxed, at 0 K", "program": "our DFT code", "known_error": "In our tests of r²SCAN on nine mostly stiff crystals without moments, the gap's dE/d ln V was on average 1.0 eV from the measured one and its dE/dP 7 meV per GPa, though a soft crystal's error per GPa can be many times that, and those tests say nothing of a magnet's slopes."}, "notes": ["The remaining notes are on the crystal's structure and ground state.", "In r²SCAN+U, our DFT code puts Mo₂O₃, of which our lists have no measured sample, 0.2 eV per Mo below a mixture of Mo and MoO₂, with the metal at its fitted energy. VASP, whose U acts on other orbitals, puts it 0.1 eV above. So the energy of a reaction in which trivalent Mo changes its valence is unsure by a few tenths of an eV per Mo, which can bear on the energy above the hull.", "The gap in r²SCAN+U may be too narrow, but a U on Mo or W can also open a gap in a crystal that is really a metal.", "r²SCAN+U can choose the wrong magnetic order, or give one to a crystal that really has none."], "structure": {"cell": {"a": 5.306, "c": 13.758}, "sites": [["Y", "3a", 0, 0, 0], ["Cr", "3a", 0, 0, 0.2168], ["Cr", "3a", 0, 0, 0.7237], ["Mo", "3a", 0, 0, 0.5196], ["O", "9b", 0.0521, 0.3461, 0.7934], ["O", "9b", 0.0736, 0.7229, 0.291]], "relaxed_in": "r²SCAN+U (U = 1 eV on Cr and 2.7 eV on Mo)", "starting_structure": "a calculated one from the Alexandria database"}, "values": {"gap_slope_with_pressure_meV_per_GPa": 21.8, "gap_slope_with_log_volume_eV": -3.91, "least_direct_gap_slope_with_log_volume_eV": -1.98, "log_moment_slope_with_log_volume": 0.26, "hydrostatic_bulk_modulus_GPa": 180}, "ground_state": {"method": "r²SCAN+U", "program": "our DFT code", "energy_above_hull_meV_per_atom": 78, "band_gap_eV": 2.28, "magnetic_order": "ferrimagnetic"}, "notes_on_the_results": {"notes": ["With 2% less and more volume (steps of 0.02 in ln V), and the shape and atoms relaxed, in the same magnetic order, the pressure changes by +3.72 and −3.46 GPa, which is a bulk modulus of 180 GPa. Each 1% of volume changes a by 0.22% and c by 0.57%.", "The r²SCAN+U gap changes by +79 meV when squeezed and by −78 meV when stretched, so dE/d ln V is −3.91 eV and dE/dP is 21.8 meV per GPa.", "The least direct gap changes by +39 meV when squeezed and by −40 meV when stretched, so its dE/d ln V is −1.98 eV and its dE/dP is 11.0 meV per GPa.", "The integral of the spin density's size, which is 0.89 μB per atom, changes by −0.52% when squeezed and by +0.53% when stretched, so d ln m/d ln V is 0.26. The net moment doesn't change."]}, "run_times": {"this_property": ["Our DFT code, r²SCAN+U relaxation in a fixed cell, 5 runs (10 atoms, 7×7×7 k-mesh, spin-polarised): from 11 s (1 step) to 19 s (4 steps) on 16 vCPUs (AMD EPYC), summing to 73 s.", "Our DFT code, r²SCAN+U single point with band energies, 3 runs (10 atoms, 7×7×7 k-mesh, bands at 55 k-points, spin-polarised): 9 to 15 s each on 16 vCPUs (AMD EPYC), summing to 34 s.", "Together these used 29 vCPU-minutes."]}}